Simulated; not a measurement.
{"film": "amorphous InGaZnO₄ (cooled at 270 K/ps)", "defect": "one H in an oxygen vacancy", "method": "Plane-wave PAW DFT in VASP 6.6.1, with the potentials In_d, Ga_d_GW, Zn, O and H, at 450 eV, in a periodic amorphous cell of about 72 metal atoms, made self-consistent at the one k-point (¼, ¼, ¼). Each run begins with a rough one in PBEsol, which in a charged cell gives a BRMIX warning, as it starts from neutral atoms. Every run is a single point at a structure that r²SCAN relaxed in our DFT code, in a cell that a learned potential had quenched. A defect's structure is a minimum from a search about one site. It needn't be the lowest there, nor its charge the stable one. The cell has one defect for about 100 O, and a uniform background cancels any charge. Its O are matched to the perfect film's by the least movement, which also names any vacant site, and a distance from the defect is from the nearest of that site and its H. r²SCAN and LAK are meta-GGAs, and HSE06 is a screened hybrid. A quadrupole coupling, as NMR sees it, is C_Q = eQV_zz/h, where V_zz is the largest principal value in size of the electric field gradient at the nucleus, with the atoms at rest and no spin. η is that tensor's asymmetry, from 0 to 1, and near 1 the sign of C_Q means little. Q is 2.85783 for ²H, −25.58 for ¹⁷O, 772 for ¹¹⁵In, 107 for ⁷¹Ga and 122 for ⁶⁷Zn, in mb (Pyykkö, Mol. Phys. 116, 1328, 2018), the last good to 8%. The cores are frozen, so their polarisation is left out. The atoms described are any H, any hydroxyl's O, the nearest metal to any H on metal and, where electrons are trapped, the nearby metal or pair of metals whose spheres gain most s electrons in r²SCAN. Beside an H, those must also match the metals that hold the electrons in our DFT code. If that leaves no O or no metal, the most changed one is added, which is that within 4 Å whose 1s level the defect moves most, up or down. In, Ga and Zn count as bonded to O within 2.65, 2.35 and 2.5 Å, and to H within 2.45, 2.2 and 2.25, and H to O within 1.3.", "film's_making": "The film is modelled by 8 cubic, periodic and stoichiometric cells of 168 atoms, with no surface and no hydrogen of their own. A learned potential cooled each from a melt, at 270 K/ps from 1,900 to 700 K, at no pressure. r²SCAN relaxed the cells to zero pressure, though a cube keeps a shear stress of about 1 GPa, and aged them: it put a vacancy (neutral, and +2) or a proton at each O, or a hydride beside each metal atom, relaxed, undid that and relaxed again, and kept any form that was over 0.04 eV lower with no O–O or metal–metal bond. A wider search can still find lower ones. A sputtered or ALD film isn't made so, and its structure may differ.", "known_errors": "Against PySCF's r²SCAN with all electrons in 11 small molecules, the gradients at In, Ga and Zn were on average 10 to 12% too small with the usual potentials, and 2 to 4% with semicore ones, which free the next s and p shells. With either they were about 4% too small at O, and 3% too large at H. In four cells of amorphous InGaZnO₄, semicore potentials raised In's by 10%, Ga's by 9% and Zn's by 4%. No value here is corrected for that. In five defects' cells with the usual potentials, a cutoff of 600 eV or four k-points moved an element's in r²SCAN by under 1% on average. No larger cell was tried, and no second code has repeated a film.", "lab_check": "Against seven measured couplings of Zn, Ga and O in crystalline oxides and hydroxides, r²SCAN's median miss was 20%, which misses our bar of 15%, LAK's 20% and HSE06's 18%. r²SCAN's were 20 to 26% too small at three Ga, 43% at the one Zn, and up to 17% too large at three O. With semicore potentials, which we tried afterwards, its median miss was 18%. We found none at In or H, or in a film.", "series": "Quadrupole couplings: single H atoms in oxygen vacancies in amorphous InGaZnO₄ (cooled at 270 K/ps)", "cell": {"name": "cell 6, site 118", "atoms_with_no_defect": "In24 Ga24 Zn24 O96", "side_Å": 12.91, "film's_density_g/cm³": 5.75}, "charge": "−1", "hydrogen_is": "H on metal", "metals_about_the_vacant_site_in_the_perfect_film": "In2Ga", "atoms_within_4_Å_of_the_defect_or_described_below,_by_their_numbers_in_this_cell,_xyz_in_Å": "the vacant site: -2.10 3.22 -1.07; H 167: 0.00 0.00 0.00; Ga 27: 1.01 0.63 0.92; Zn 55: -2.66 4.81 -1.43; In 17: -0.16 3.43 -0.48; O 92: -0.92 -1.91 -0.73; O 121: -1.46 4.39 -2.97; In 3: -1.97 2.45 -3.48; In 19: -1.63 -0.38 -1.95; O 163: -0.62 1.40 -2.15; O 96: -3.83 4.73 0.18; O 106: 0.80 0.23 2.79; O 126: 1.20 2.48 0.99; Zn 63: -4.29 2.99 0.95; O 144: -2.64 2.22 1.72; O 122: -3.27 0.96 -2.72; O 90: 2.85 0.27 1.04; O 159: -3.15 -0.21 -0.13; O 148: 1.60 -2.50 1.17; O 82: 2.30 -0.06 -2.24; O 136: -4.16 5.03 -2.79; O 72: -2.16 -0.83 2.32; In 18: -2.40 -2.19 0.71; Zn 70: 3.25 -0.55 -0.67; Zn 61: 1.31 1.61 -2.73; O 146: 1.19 3.42 -2.15; O 155: -5.23 1.90 -0.31; Ga 45: -4.40 0.61 -1.28; Ga 31: -3.19 0.50 1.64; O 93: -2.09 -6.06 -1.23; O 165: 0.30 5.30 0.82; Zn 66: 1.23 -1.36 -3.23; Zn 68: -0.23 -6.42 -0.59; In 6: 2.40 -1.30 2.68; In 16: -0.06 -3.57 -1.50; O 154: -3.64 2.94 -4.66; Zn 57: -3.31 5.35 2.03; In 7: 0.49 4.76 -3.62", "about_this_form": ["In r²SCAN this form's highest filled level lies over the conduction edge or within 0.3 eV of it, so in a larger cell the band may take its electrons.", "Its H is bonded as at charge +1, and metals nearby trap the two further electrons. Except in Ga-rich films with no In, such forms nearly always lie over their site's form at +1 in HSE06, even with the Fermi level at the conduction edge."], "nuclei": [{"nucleus": "²H of atom 167", "is": "an H on metal", "neighbours_(and_how_many_O_each_metal_has)": "Ga at 1.51 Å (3 O); nearest O at 2.24 and 2.64 Å", "C_Q_MHz": {"r²SCAN": 0.096, "LAK": 0.101, "HSE06": 0.096}, "η": {"r²SCAN": 0.05, "LAK": 0.05, "HSE06": 0.05}}, {"nucleus": "¹⁷O of atom 146", "is": "the most changed O within 4 Å", "neighbours_(and_how_many_O_each_metal_has)": "Zn at 1.91 Å (4 O), In at 2.11 Å (5 O), In at 2.15 Å (3 O)", "from_the_defect_Å": 3.48, "in_the_perfect_film": "Zn at 1.88 Å (3 O), In at 2.18 Å (5 O), In at 2.33 Å (6 O), In at 2.33 Å (6 O)", "moved_from_there_Å": 1.13, "in_the_perfect_film_in_r²SCAN": {"C_Q_MHz": 2.39, "η": 0.47}, "C_Q_MHz": {"r²SCAN": 5.11, "LAK": 4.81, "HSE06": 5.39}, "η": {"r²SCAN": 0.44, "LAK": 0.44, "HSE06": 0.44}}, {"nucleus": "⁷¹Ga of atom 27", "is": "the nearest metal to an H on metal", "neighbours": "O at 1.87, 1.87 and 1.91 Å; H at 1.51 Å; nearest metal In at 2.96 Å", "from_the_defect_Å": 1.51, "in_the_perfect_film": "O at 1.82, 1.85, 1.90 and 1.91 Å; nearest metal In at 3.04 Å", "moved_from_there_Å": 0.22, "in_the_perfect_film_in_r²SCAN": {"C_Q_MHz": -24.5, "η": 0.27}, "C_Q_MHz": {"r²SCAN": -39.0, "LAK": -38.9, "HSE06": -39.9}, "η": {"r²SCAN": 0.33, "LAK": 0.34, "HSE06": 0.34}}, {"nucleus": "¹¹⁵In of atom 17", "is": "a metal with a share of the trapped electrons", "neighbours": "O at 2.15, 2.22 and 2.33 Å; nearest metal Zn at 3.01 Å", "from_the_defect_Å": 2.03, "in_the_perfect_film": "O at 2.07, 2.11, 2.18, 2.22 and 2.32 Å; nearest metal Ga at 3.04 Å", "moved_from_there_Å": 0.22, "s_electrons_gained_in_r²SCAN": 0.2, "in_the_perfect_film_in_r²SCAN": {"C_Q_MHz": -283, "η": 0.7}, "C_Q_MHz": {"r²SCAN": 234, "LAK": 237, "HSE06": 251}, "η": {"r²SCAN": 0.67, "LAK": 0.72, "HSE06": 0.75}}], "other_atoms_within_4_Å": {"columns": "the atom (and its neighbours), its distance from the defect in Å, C_Q in MHz in the perfect film in r²SCAN, the same here in r²SCAN, LAK and HSE06, and η here in r²SCAN", "rows": ["Zn 55 (4 O, was 5 O) 1.73 -6.1 -20.3 -20.7 -21.5 0.70", "O 92 (In3) 2.24 4.62 5.59 5.22 5.80 0.25", "O 121 (In2Zn, was In2Zn2) 2.32 4.62 6.24 5.88 6.66 0.29", "In 3 (5 O, was 6 O) 2.54 147 208 205 222 0.02", "In 19 (6 O) 2.57 275 -305 -304 -324 0.99", "O 163 (In2Zn, was In2Ga) 2.59 -4.88 -2.26 -2.09 2.60 0.93", "O 96 (Zn4) 2.61 -1.60 -2.78 -2.65 -2.71 0.46", "O 106 (In3Ga) 2.91 -2.69 2.07 1.88 2.22 0.39", "O 126 (In3Ga) 2.93 2.21 -1.55 -1.50 -1.61 0.76", "Zn 63 (4 O) 2.99 18.5 23.3 23.7 23.6 0.54", "O 144 (Ga2Zn) 3.01 4.17 3.12 2.94 3.24 0.96", "O 122 (In3Ga) 3.03 -2.46 -2.44 -2.31 -2.50 0.64", "O 90 (In2GaZn) 3.04 2.10 1.63 1.67 1.68 0.38", "O 159 (In2Ga2) 3.16 3.53 3.40 3.08 3.64 0.58", "O 148 (In3) 3.19 4.10 3.74 3.35 4.00 0.17", "O 82 (InZn3) 3.21 2.70 2.25 2.10 2.28 0.94", "O 136 (Ga2Zn) 3.24 5.26 5.40 5.06 5.58 0.22", "O 72 (In2Ga) 3.28 5.46 5.67 5.21 5.94 0.34", "In 18 (5 O) 3.32 214 222 217 234 0.62", "Zn 70 (4 O) 3.36 24.9 24.3 24.8 24.9 0.55", "Zn 61 (4 O, was 3 O) 3.43 48.5 -24.1 -24.4 -25.5 0.75", "O 155 (InGaZn) 3.48 4.36 3.80 3.59 3.87 0.92", "Ga 45 (4 O) 3.48 21.0 19.4 19.3 20.2 0.74", "Ga 31 (4 O) 3.62 18.4 -17.4 -17.4 -18.3 0.94", "O 93 (GaZn3) 3.63 -3.46 -2.84 -2.78 -2.97 0.73", "O 165 (InZn3) 3.70 -3.46 2.56 2.32 2.61 0.82", "Zn 66 (4 O) 3.72 -14.8 -19.4 -19.7 -20.0 0.83", "Zn 68 (4 O) 3.80 8.2 -12.9 -13.1 -13.5 0.57", "In 6 (6 O) 3.83 214 260 257 270 0.26", "In 16 (4 O) 3.87 217 192 191 203 0.36", "O 154 (InGaZn) 3.92 4.36 4.20 3.92 4.35 0.37", "Zn 57 (4 O) 3.95 24.5 27.7 28.2 28.2 0.64", "In 7 (5 O, was 6 O) 3.96 -238 -110 -111 -114 0.87"]}, "run_times": ["r²SCAN ground state, with core levels and field gradients, in VASP, 2 runs (168 atoms): 670 to 720 s each on 16 vCPUs (AMD EPYC, Intel Xeon).", "LAK ground state, with core levels and field gradients, in VASP (168 atoms): 790 s on 16 vCPUs (Intel Xeon).", "HSE06 ground state, with core levels and field gradients, in VASP (168 atoms): 2,958 s on 16 vCPUs (Intel Xeon)."]}